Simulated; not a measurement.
{"material": "amorphous Al₃₈Nb₃₀Mg₁₈Hf₁₄ oxide", "nominal_atomic_percent": {"Al": 13.67, "Hf": 5.04, "Mg": 6.47, "Nb": 10.79, "O": 64.03}, "how_its_cells_were_made": "The learned potential PET-MAD-S 1.6 cooled 6 melts of about 98 atoms (starting temperature 3500 to 4000 K) at 77 to 88 K/ps, with its pressure corrected to DFT's, to 45% of their starting temperature, and then to 300 K in a few ps. VASP, in r²SCAN+rVV10 without spin, then relaxed each glass's atoms and volume at 0 K. Springs kept the hot anions from pairing. So fast a quench leaves more disorder than a real glass has, and the composition may really crystallise or unmix.", "cell": "Number 1 of 6. One cell's values scatter about the glass's.", "atoms_in_the_cell": {"Al": 13, "Hf": 5, "Mg": 6, "Nb": 11, "O": 63}, "structure": {"method": "A learned potential's quench, last relaxed in r²SCAN+rVV10 by our DFT code.", "cubic_cell_side_angstrom": 10.647, "positions_angstrom": {"Al": [[4.54, 4.41, 2.23], [10.27, 2.36, 0.17], [6.81, 2.75, 3.53], [2.26, 6.35, 9.05], [8.65, 6.06, 4.9], [1.58, 9.54, 4.27], [10.55, 3.62, 6.09], [6.34, 10.28, 3.6], [4.68, 8.7, 6.07], [9.76, 3.25, 3.57], [10.21, 6.45, 7.44], [0.34, 7.12, 3.25], [4.91, 7.89, 8.89]], "Hf": [[7.84, 4.19, 0.88], [2.44, 3.31, 8.88], [1.97, 9.08, 7.23], [4.62, 1.04, 8.37], [1.27, 4.68, 0.86]], "Mg": [[7.43, 7.09, 8.04], [7.45, 1.54, 9.76], [1.07, 9.55, 1.16], [9.28, 8.87, 5.47], [5.14, 3.68, 5.62], [9.79, 10.12, 9.9]], "Nb": [[5.82, 7.02, 3.4], [3.47, 0.86, 5.37], [0.17, 1.02, 7.59], [1.98, 2.43, 3.16], [4.25, 0.27, 0.98], [5.77, 4.5, 9.0], [2.34, 5.94, 5.95], [8.72, 0.61, 2.05], [7.86, 1.08, 6.27], [6.94, 8.9, 0.54], [9.71, 6.73, 10.62]], "O": [[4.38, 2.04, 6.63], [0.32, 3.11, 2.17], [6.84, 1.04, 7.85], [3.71, 4.99, 5.38], [9.42, 7.35, 4.0], [1.48, 6.36, 4.35], [2.65, 5.11, 7.81], [1.06, 7.32, 7.72], [5.37, 9.85, 2.06], [8.34, 6.09, 1.04], [7.92, 8.02, 9.91], [8.79, 7.05, 6.47], [7.9, 9.59, 2.46], [7.96, 10.48, 0.07], [9.43, 2.26, 6.56], [3.19, 7.85, 8.95], [8.5, 2.15, 0.78], [9.83, 1.44, 9.26], [3.14, 2.61, 4.59], [0.65, 3.02, 4.58], [5.34, 3.61, 3.57], [7.32, 3.58, 9.55], [2.77, 1.29, 8.87], [0.64, 9.99, 8.53], [4.07, 10.07, 7.18], [4.49, 3.13, 8.96], [0.4, 5.22, 6.56], [1.83, 0.57, 3.74], [10.3, 8.49, 0.24], [2.77, 4.03, 2.22], [4.38, 6.1, 2.83], [9.84, 4.19, 0.17], [2.9, 4.98, 10.25], [9.36, 1.44, 3.57], [5.78, 6.38, 9.31], [5.78, 4.34, 0.95], [5.6, 8.58, 4.49], [1.7, 0.51, 6.5], [9.31, 4.43, 4.91], [8.13, 3.69, 2.81], [6.53, 7.48, 1.79], [5.41, 9.08, 10.12], [0.24, 6.19, 1.77], [3.33, 7.53, 6.36], [5.41, 1.06, 10.28], [1.3, 2.88, 10.45], [0.8, 6.1, 10.0], [5.81, 8.12, 7.36], [0.95, 2.85, 7.49], [6.87, 1.21, 2.71], [9.37, 10.51, 6.83], [1.02, 8.71, 2.87], [6.08, 4.59, 7.23], [6.95, 5.98, 4.42], [5.02, 0.51, 4.48], [3.14, 9.51, 5.06], [10.45, 0.52, 1.03], [7.01, 2.44, 5.27], [3.44, 1.6, 1.95], [7.55, 10.28, 5.07], [9.16, 6.19, 8.81], [2.84, 9.92, 0.52], [0.63, 8.94, 5.63]]}}, "density": {"method": "The volume that VASP's r²SCAN+rVV10 gave after the learned potential's quench.", "known_error": "It was 4% from the measured density (root mean square) in 45 oxide glasses and dense films.", "g_per_cm3": 4.7}, "thermal_conductivity": {"method": "Calculated by the harmonic theory of Allen and Feldman, in r²SCAN+rVV10 without spin, by our plane-wave PAW DFT code. That relaxed the cell's atoms again at its volume, to 0.003 eV/Å, and found its force constants by perturbation theory, at 500 eV and Γ. They were interpolated to 4×4×4 wavevectors, with the long-ranged forces of the Born charges. A mode's diffusivity sums its couplings to the others by the heat flux, and we gave that sum's delta function a Gaussian's standard deviation of 1.3 meV, which is four spacings of the lower half of the modes. The modes have Bose–Einstein statistics, and the structure is frozen at every temperature. Anharmonicity, the long free paths of sound waves, any electrons' heat and a film's interfaces are left out.", "known_error": "It usually reads low, and it failed its check on films. For about 55 bulk oxide glasses at room temperature, it gave a median 0.8 of the measured value, and 0.65 to 1.1 for eight in ten. About a quarter of those were measured as diffusivities, which we multiplied by our own heat capacities. For 19 oxide and nitride films the median was 0.8 too, but that range was 0.5 to 1.6, and it predicted the changes between one laboratory's films no better than assuming none. In–Zn and In–Ga–Zn oxides read 0.45 to 0.75, and no oxide of Hf or Zr could be checked. Other temperatures are nearly unchecked, and the cold values can be much lower still, as Si₃N₄'s was at 100 K.", "at_300_k_w_per_m_k": 0.851, "along_x_y_and_z_at_300_k_w_per_m_k": [0.836, 0.844, 0.872], "by_temperature_w_per_m_k": {"100 K": 0.386, "150 K": 0.562, "200 K": 0.69, "250 K": 0.783, "300 K": 0.851, "400 K": 0.938, "500 K": 0.988, "600 K": 1.02}}, "dielectric_response": {"method": "Perturbation theory in r²SCAN+rVV10 by our DFT code, on a shifted 2×2×2 mesh, with the ions' part from the harmonic modes at Γ. One soft mode can dominate that part in a cell.", "known_error": "These weren't themselves checked against measurements. In 356 oxide cells both constants were a median 2% above those of a method in VASP, whose static constant erred by about 25% against measured oxides. That one was 1.6 to 1.8 times too high for five of nine films with much La or Zr, and only 0.4 to 0.6 of the four highest measured constants, those of Nb₂O₅, SrTa₂O₆, LaLuO₃ and a bismuth borate.", "electronic_dielectric_constant": 3.68, "static_dielectric_constant": 12.6, "mean_born_charges_e": {"Al": 3.02, "Hf": 4.7, "Mg": 2.3, "Nb": 5.19, "O": -2.12}}, "run_times": ["r²SCAN+rVV10 relaxation, perturbation theory with a field and Allen–Feldman sums in our DFT code (98 atoms): 621 s on 16 vCPUs (AMD EPYC)."]}